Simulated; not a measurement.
{"formula": "LaPd2Ag", "space_group": "R-3m", "property": "plasma frequency and Fermi velocity", "method": {"name": "r²SCAN", "program": "The DFT code and BoltzTraP2 26.3.1", "known_error": "In our tests on 28 metals, its plasma frequencies missed the measured ones by 13% in the median and were mostly too high, most of all in the magnets Fe and FeSn, at 1.7 and 2.6 times the measured."}, "notes": ["BoltzTraP2 interpolated the bands from 627 irreducible k-points. The sums over the Fermi surface are at 300 K, without spin–orbit coupling. The plasma frequency is Drude's, unscreened. All electrons are taken to have one mean free path λ, which isn't calculated. Correlations that make electrons heavier are left out."], "values": {"plasma_frequency_eV": 4.83, "rms_fermi_velocity_1e5_m_per_s": 6.79, "resistivity_times_mean_free_path_1e-16_ohm_m2": 14.6, "lowest_plasma_frequency_eV": 3.45, "highest_plasma_frequency_eV": 5.38, "resistivity_times_mean_free_path_along_best_axis_1e-16_ohm_m2": 12.0, "resistivity_times_mean_free_path_along_worst_axis_1e-16_ohm_m2": 25.5}, "structure": {"cell": {"a": 4.612, "c": 13.927}, "sites": [["La", "3a", 0, 0, 0], ["Pd", "6c", 0, 0, 0.2107], ["Ag", "3b", 0, 0, 0.5]], "relaxed_in": "r²SCAN", "starting_structure": "a calculated one from the Alexandria database"}, "ground_state": {"method": "r²SCAN", "program": "dft", "energy_above_hull_meV_per_atom": 74, "magnetic_order": "none"}, "notes_on_the_results": {"notes": ["The plasma frequency is 5.38 eV in the ab plane and 3.45 along c, with a root mean square of 4.83. On their own k-mesh, these sums have 0.41 states per eV and atom at the Fermi level.", "The resistivity times λ is 12.0 × 10⁻¹⁶ Ω m² in the ab plane and 25.5 along c, with a harmonic mean of 14.6."]}, "run_times": {"this_property": ["r²SCAN single point with band energies, 4 runs (4 atoms, 675 k-points): from 16 s (bands at 94 k-points) to 30 s (bands at 320 k-points) on 4 vCPUs (Intel Xeon), summing to 97 s.", "r²SCAN single point with band energies (4 atoms, 675 k-points, bands at 627 k-points): 10 s on 16 vCPUs (Intel Xeon).", "BoltzTraP2, band interpolation and Boltzmann transport, 3 runs (4 atoms, 2 bands): from 7 s (94 irreducible k-points) to 9 s (627 irreducible k-points) on 4 vCPUs (AMD EPYC), summing to 23 s.", "Together these used 11 vCPU-minutes."]}}